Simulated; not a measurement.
{"formula": "Cs4BrCl3", "space_group": "Pm-3m", "property": "spin–orbit splittings at the band edges", "method": {"name": "r²SCAN with spin–orbit coupling", "program": "dft", "known_error": "In our tests on 11 semiconductors with no atom heavier than tellurium, r²SCAN's split-off energies were typically 5% under the measured ones (in Carrier and Wei, arXiv:cond-mat/0403409), while its gaps are usually too narrow, and its spin splittings have had only one test against measurement (Sakano et al., arXiv:1205.3005)."}, "notes": ["The bands, and so the gap, were made self-consistent with spin–orbit coupling, with no atom moved.", "The crystal has an inversion, which with time reversal keeps every level twofold, so no band's spins are split.", "The remaining notes are on the crystal's structure and ground state.", "The gap of a halide in r²SCAN+rVV10 is typically 25 to 35% too narrow, by our tests."], "values": {"r²SCAN_gap_without_the_coupling_eV": 5.27, "r²SCAN_gap_with_the_coupling_eV": 5.13, "valence_top_at": "Γ", "conduction_bottom_at": "Γ", "valence_spin_splitting_meV": 0, "valence_spin_splitting_coefficient_α_eV_Å": 0, "conduction_spin_splitting_meV": 0, "conduction_spin_splitting_coefficient_α_eV_Å": 0}, "structure": {"cell": {"a": 7.008}, "sites": [["Cs", "1a", 0, 0, 0], ["Cs", "3c", 0, 0.5, 0.5], ["Br", "1b", 0.5, 0.5, 0.5], ["Cl", "3d", 0.5, 0, 0]], "relaxed_in": "r²SCAN+rVV10", "starting_structure": "a calculated one from the Open Quantum Materials Database"}, "ground_state": {"method": "r²SCAN+rVV10", "program": "dft", "energy_above_hull_meV_per_atom": 47, "magnetic_order": "none"}, "notes_on_the_results": {"notes": ["Without the coupling, the valence edge at Γ has three levels within 1.0 meV. With it, the second pair of levels there lies under 1 meV lower than the first, and the third 270 meV lower. The closest fit to one threefold level has a split-off energy of 270 meV. That doesn't count as a value, since without the coupling another level lies only 201 meV beyond them, and may be among those pairs.", "Without the coupling, the conduction edge isn't a threefold level that lies clear of the other bands, so it gets no split-off energy.", "The remaining notes are on the crystal's structure and ground state.", "The crystal's relaxation began in space group Pm with 8 atoms in the primitive cell, and ended within 0.03 Å of the higher symmetry of space group Pm-3m."]}, "run_times": {"this_property": ["r²SCAN single point, 2 runs (8 atoms): 9 s (36 k-points) and 25 s (108 k-points) on 4 vCPUs.", "r²SCAN single point with band energies (8 atoms, 36 k-points, bands at 84 k-points): 12 s on 16 vCPUs (Intel Xeon).", "r²SCAN single point with band energies (8 atoms, 36 k-points, bands at 20 k-points): 17 s on 4 vCPUs (Intel Xeon).", "r²SCAN+SOC single point with band energies (8 atoms, 36 k-points, with a search for the band edges over many further k-points): 13 s on 16 vCPUs (Intel Xeon).", "Together these used 10 vCPU-minutes."]}}